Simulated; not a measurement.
{"formula": "KCuMnCl5", "space_group": "C2/c", "property": "relaxed structure and formation energy", "method": {"name": "r²SCAN+U+rVV10 (U = 1.7 eV on Mn)", "program": "dft", "known_error": "On oxides and halides with a U in our tests, it missed measured formation enthalpies by 0.03 eV per atom and volumes by 2% on average. Its competing phases and elements may have used any of our builds. Put on one zero, their energies agreed within 0.13 meV per atom in nine of ten, but about one magnetic run in fifty ended in another state."}, "notes": ["A learned potential took the relaxation's first steps, and DFT finished it. No distortion of lower symmetry was looked for, except any that an order of spins or orbitals brings, so the crystal may be unstable against one.", "The hull is built from a list of measured and predicted phases of these elements, in the same method. Most of those were relaxed by a learned potential and then loosely by DFT, which in a few left the potential's cell as it was.", "The energies of the metals with a U, and of O₂, F₂ and Cl₂, each have a shift that is fitted to measured formation enthalpies.", "A label such as Cl1 counts that element's sites, in the structure's order.", "The formation energy is relative to bcc K, fcc Cu, Mn's fitted energy and Cl₂'s fitted energy.", "Our list of phases has no other structure of this formula, so none was compared.", "r²SCAN binds monovalent Cu in halides too weakly against divalent Cu and the metal, by 0.3 to 0.5 eV for each Cu atom in our tests against measurement. So it makes the real CuCl, CuBr and CuI unstable, and halides with less Cu too stable.", "r²SCAN+U+rVV10 can choose the wrong magnetic order, or give one to a crystal that really has none."], "caution": "Some of these results are doubtful; see the notes after them.", "values": {"formation_energy_eV_per_atom": -1.42, "energy_above_hull_meV_per_atom": 53, "band_gap_eV": 0.06, "gap_is_direct": false, "least_direct_gap_eV": 0.14, "density_g_per_cm3": 2.83, "volume_Å3_per_atom": 24.56, "magnetic_order": "ferrimagnetic", "kind_of_order_is_decided_in_this_method": true, "net_moment_μB_per_formula_unit": 4.0, "dimensions_of_bonding": 3, "is_polar": false, "nearest_neighbours_Å": {"Cu–Cl": 2.25, "Mn–Cl": 2.43, "K–Cl": 3.07}, "neighbours": {"K": "9 Cl (7 at 3.07 to 3.32 and 2 at 3.80 Å)", "Cu": "4 Cl (2 at 2.25 and 2 at 2.26 Å) [CuCl₄, with angles of 98, 102, 103 and 131°]", "Mn": "6 Cl (2 at 2.43, 2 at 2.53 and 2 at 2.56 Å) [MnCl₆ octahedron, angles 85 to 95°]", "Cl1": "2 Mn at 2.43 Å (140° apart) and 1 K at 3.07 Å", "Cl2": "1 Cu at 2.25 Å, 1 Mn at 2.56 Å (Cu–Cl–Mn 135°) and 2 K at 3.11 and 3.32 Å", "Cl3": "1 Cu at 2.26 Å, 1 Mn at 2.53 Å (Cu–Cl–Mn 127°) and 2 K at 3.11 and 3.80 Å"}, "shortest_distances_of_other_pairs_Å": {"K–Cu": 4.0}, "lowest_mixture_of_other_formulas": [{"formula": "KMnCl3", "space_group": "Pnma", "share_of_atoms": 0.625, "formation_energy_eV_per_atom": -1.919, "structure_is_from": "the Materials Project"}, {"formula": "CuCl2", "space_group": "C2/m", "share_of_atoms": 0.375, "formation_energy_eV_per_atom": -0.73, "structure_is_from": "the Materials Project"}], "energy_above_that_mixture_meV_per_atom": 53}, "structure": {"cell": {"a": 7.848, "b": 11.712, "c": 9.15, "beta": 110.86}, "sites": [["K", "4e", 0, 0.333, 0.25], ["Cu", "4e", 0, 0.6742, 0.25], ["Mn", "4a", 0, 0, 0], ["Cl", "4e", 0, 0.0708, 0.25], ["Cl", "8f", 0.0816, 0.2061, 0.5934], ["Cl", "8f", 0.1687, 0.4473, 0.9368]], "relaxed_in": "r²SCAN+U+rVV10 (U = 1.7 eV on Mn)", "before_relaxation": {"source": "a calculated one from the Alexandria database", "space_group": "C2/c", "cell": {"a": 8.399, "b": 11.343, "c": 9.337, "beta": 113.04}, "sites": [["K", "4e", 0, 0.336, 0.25], ["Cu", "4e", 0, 0.6908, 0.25], ["Mn", "4a", 0, 0, 0], ["Cl", "4e", 0, 0.059, 0.25], ["Cl", "8f", 0.0944, 0.2009, 0.5915], ["Cl", "8f", 0.2003, 0.4365, 0.9226]]}}, "notes_on_the_results": {"notes": ["Through its 4 Cl, Cu shares corners with 4 Mn. Through its 6 Cl, Mn shares corners with 4 Cu and 2 Mn (Mn–Cl–Mn 140°). That count leaves out K.", "The gap depends on the magnetic order: on the k-points of the final runs in r²SCAN+U+rVV10, an order with opposed spins at +4.8 meV per Cu or Mn atom has a gap of about 0.5 eV, where the given order has none.", "Occupations of the d shells' natural orbitals, out of 1 for each spin, with U = 1.7 eV on Mn: Mn, majority 1.00 × 3, 0.98, 0.95 and minority 0.11, 0.09, 0.03 × 3.", "The electrons with a U may settle in several states, and this is the lowest that a search found in this cell.", "The band gap is indirect, from a point near k = (0.45, 0, −0.05) to a point near k = (0.06, 1, −0.36). Both edges of the gap belong to the majority spin. The least direct gap within one spin lies at the zone-boundary point k = (0.5, 0.5, 0). Here k is in the reciprocal axes of the conventional cell.", "The crystal has moments on Cu, which has no U, and in our tests on such compounds so narrow a gap in r²SCAN+U+rVV10 was typically a seventh of HSE06's."]}, "run_times": {"relaxation_and_ground_state": ["The learned potential PET-OMat, first guess at the structure, which DFT may not use (16 atoms): 7 s on 4 vCPUs (Intel Xeon).", "r²SCAN+U+rVV10 single point (16 atoms, 24 k-points, spin-polarised): 54 s on 4 vCPUs (AMD EPYC).", "r²SCAN+U+rVV10 search for the lowest filling of the orbitals (16 atoms, 9 k-points, spin-polarised, light settings): 19 s on 4 vCPUs (AMD EPYC).", "r²SCAN+U+rVV10 search for the lowest filling of the orbitals (16 atoms, 9 k-points, spin-polarised, light settings): 30 s on 16 vCPUs (AMD EPYC).", "r²SCAN+U+rVV10 single point, 5 runs (16 atoms, spin-polarised): from 8 s (16 k-points, light settings) to 1.7 min (240 k-points) on 4 vCPUs, summing to 3.6 min.", "r²SCAN+U+rVV10 relaxation, 2 runs (16 atoms, spin-polarised): 27 s (100 k-points, 2 steps) and 49 s (96 k-points, 7 steps) on 16 vCPUs (AMD EPYC).", "r²SCAN+U+rVV10 single point, 16 runs (spin-polarised): from 13 s (16 atoms, 84 k-points, light settings) to 89 s (64 atoms, 32 k-points, light settings) on 16 vCPUs, summing to 7.5 min.", "r²SCAN+U+rVV10 single point with band energies, 2 runs (16 atoms, 240 k-points, spin-polarised): 71 s (bands at 174 k-points) and 1.9 min (bands at 66 k-points) on 16 vCPUs (AMD EPYC).", "r²SCAN+U+rVV10 single point with band energies (16 atoms, 240 k-points, bands at 15 k-points, spin-polarised): 2.2 min on 4 vCPUs (Intel Xeon 6975P-C).", "Together these used 3.8 vCPU-hours."]}}